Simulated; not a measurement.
{"formula": "Cu2Au", "space_group": "Pnma", "property": "electric field gradients and quadrupole couplings", "method": {"name": "r²SCAN", "program": "dft", "known_error": "In our tests on 74 crystals, 83 quadrupole couplings of various elements lay typically 10% from the measured ones, and within 25% four times in five, though small ones can be far off."}, "notes": ["The gradients are for atoms at rest. Vzz is the tensor's principal value of largest size. A coupling is the size of eQVzz/h, for the isotope's tabulated quadrupole moment Q (Stone, IAEA, INDC(NDS)-0833, 2021). A site's number counts its element's sites in the structure's order. The gradients are calculated with harder PAW data than usual, which can change the gradients at elements other than Au by about a tenth.", "Spin–orbit coupling is left out, which can move the gradients at and beside Au. In our tests it moved some heavy elements' by next to nothing, and Bi's in Bi₂Se₃ by over half."], "caution": "Some of these results are doubtful; see the notes after them.", "structure": {"cell": {"a": 5.336, "b": 3.82, "c": 7.993}, "sites": [["Cu", "4c", 0.1121, 0.25, 0.2464], ["Cu", "4c", 0.1282, 0.25, 0.9207], ["Au", "4c", 0.1384, 0.25, 0.5923]], "relaxed_in": "r²SCAN", "starting_structure": "a calculated one from the Alexandria database"}, "values": {"sites": {"Cu1": {"Vzz_1e21_V_per_m2": 1.74, "asymmetry": 0.09, "isotope": "63Cu", "quadrupole_coupling_size_MHz": 9.25, "highest_NQR_line_MHz": 4.63}, "Cu2": {"Vzz_1e21_V_per_m2": -0.95, "asymmetry": 0.7, "isotope": "63Cu", "quadrupole_coupling_size_MHz": 5.07, "highest_NQR_line_MHz": 2.74}}}, "ground_state": {"method": "r²SCAN", "program": "dft", "energy_above_hull_meV_per_atom": 8, "magnetic_order": "none"}, "notes_on_the_results": {"notes": ["At Au, a coarser mesh of k-points changes the gradient by 24%.", "By Löwdin's projections, Au's d orbitals hold 9.75 electrons, and dxy + dx²−y² − (dxz + dyz)/2 − dz² is −0.01, with z along the axis of Vzz. These counts move charge from anions to cations, so they compare only between sites with like neighbours, and to about 0.03 electron. A positive imbalance makes Vzz more positive, but uneven p orbitals, which aren't counted, often outweigh it.", "At Cu1 and Cu2, a coarser mesh of k-points may change the gradient by up to a quarter, or by 0.04 × 10²¹ V/m² where it is small."]}, "run_times": {"this_property": ["r²SCAN single point with electric field gradients (12 atoms, 1,170 k-points, 800 eV cutoff): 29 s on 16 vCPUs (AMD EPYC).", "r²SCAN single point with electric field gradients (12 atoms, 550 k-points, 800 eV cutoff): 2.4 min on 4 vCPUs (Intel Xeon).", "r²SCAN single point (12 atoms, 560 k-points): 29 s on 16 vCPUs (Intel Xeon).", "Together these used 25 vCPU-minutes."]}}